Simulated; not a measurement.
{"formula": "BiOBr", "space_group": "P4/nmm", "property": "relaxed structure and ground state", "method": {"name": "PBEsol", "program": "VASP 6.6.1", "in_general": "The crystal is relaxed with density functional theory in VASP, a plane-wave PAW code, using PBEsol, a GGA functional, with spin. DFT starts from a learned potential's guess (PET-MAD or PET-OMat) where that lies near the starting structure, and from the starting structure too where the guess goes far. A few collinear magnetic orders are tried wherever a moment survives, and the relaxation keeps the starting symmetry unless such an order lowers it. All this is at 0 K, for perfectly ordered crystals, without zero-point energy, spin–orbit coupling, a Hubbard U or long-range dispersion forces. VASP gives the energies, forces and stresses, and our own optimiser moves the atoms and the cell, with the stress corrected for the finite cutoff.", "caveats": ["Spin–orbit coupling, which is left out, may narrow this gap. In our tests on 266 insulators with bismuth, pooled over methods from PBE and r²SCAN to hybrids and G₀W₀, it took 0.45 eV off the gap in the median, and up to 1.7."]}, "values": {"volume_Å3_per_atom": 21.11, "density_g_per_cm3": 8.0, "formation_energy_eV_per_atom": -1.177, "band_gap_eV": 2.12, "least_direct_gap_eV": 2.35, "magnetic_order": "none"}, "structure": {"origin_choice": 2, "cell": {"a": 3.907, "c": 8.298}, "sites": [["Bi", "2c", 0.25, 0.25, 0.1512], ["O", "2a", 0.75, 0.25, 0], ["Br", "2c", 0.25, 0.25, 0.6626]], "relaxed_in": "PBEsol", "starting_structure": "a measured one from the Crystallography Open Database", "before_relaxation": {"space_group": "P4/nmm", "origin_choice": 2, "cell": {"a": 3.916, "c": 8.077}, "sites": [["Bi", "2c", 0.25, 0.25, 0.154], ["O", "2a", 0.75, 0.25, 0], ["Br", "2c", 0.25, 0.25, 0.653]]}}, "measured": ["Measured at an unlisted temperature: a = 3.916 Å and c = 8.077 Å (Wyckoff, Crystal Structures, volume 1, 1963; COD 9009161). The relaxed volume is 2.3% larger. In the measured cell, the relaxed fractional coordinates put every atom within 0.08 Å of its measured place."], "notes_on_the_results": {"notes": ["Relaxed BiOBr: space group P4/nmm, 6 atoms in the primitive cell, 21.11 Å³ per atom, 8.00 g/cm³", "Neighbours: Bi has 4 O at 2.32 Å and 4 Br at 3.17 Å [BiO₄Br₄ square antiprism]. O has 4 Bi at 2.32 Å. Br has 4 Bi at 3.17 Å. The shortest Bi–Bi distance is 3.73 Å.", "The strongest bonds, judged by their lengths, form layers, and the shortest contact between those is Br–Br at 3.86 Å.", "Formation energy: −1.177 eV per atom, from rhombohedral Bi (space group R-3m), O₂ molecules and solid Br₂ (space group Cmce).", "Magnetism: no moments survive from a start with parallel spins.", "Band gap (PBEsol): 2.12 eV, indirect, from a point near k = (0.4, 0, 0.5) to Z. The least direct gap is 2.35 eV, at Z. Spin–orbit coupling, which is left out, may narrow this gap. In our tests on 266 insulators with bismuth, pooled over methods from PBE and r²SCAN to hybrids and G₀W₀, it took 0.45 eV off the gap in the median, and up to 1.7. Here k is in the reciprocal axes of the conventional cell."]}, "run_times": {"this_calculation": ["VASP, PBEsol single point (6 atoms, 75 k-points, spin-polarised, light settings): 48 s on 16 vCPUs (AMD EPYC).", "The learned potential PET-OMat, finite-difference Hessian to precondition DFT's relaxation, 2 runs (6 atoms): 11 to 15 s each on 4 vCPUs (AMD EPYC).", "VASP, PBEsol relaxation, 2 runs (6 atoms): 45 s (192 k-points, 3 steps) and 62 s (75 k-points, 5 steps) on 16 vCPUs (Intel Xeon).", "VASP, PBEsol single point with band energies (6 atoms, 64 k-points, bands at 87 k-points): 43 s on 16 vCPUs (Intel Xeon).", "Together these used 55 vCPU-minutes."]}}